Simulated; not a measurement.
{"series": "dissociative adsorption, as the face changes (reaction: SbH₃(g) → SbH₂* + H*; crystal: Si; cover of the other sites: H)", "what_changes": "the face", "about": "These values are gathered from the members' own records, and the series may have further members that aren't given here. A pair of members is compared in the methods that have both. The methods disagree on it if two put it in opposite orders, each by more than any stated margin, and it's otherwise too close to tell if one is within that margin. Signs are counted likewise. A percentage is null where the mean size is within the margin. Agreement between methods doesn't show that they're right.", "quantities": [{"quantity": "the barrier from the lowest earlier minimum on the surface to the saddle, in eV"}, {"quantity": "the largest rise on the whole way from the reactants to the products, any desorption included, in eV"}, {"quantity": "the saddle's energy from the gas, in eV"}, {"quantity": "the reaction energy, in eV", "methods_and_checks": [{"for": ["(001)-2×1 with rebonded SB steps, at two neighbouring rebonded atoms at a step's foot (bare Si and bare Si)", "(001)-2×1 with unrebonded SB steps, at two neighbouring atoms of a step's edge (bare Si and bare Si)", "(111), at two neighbouring top atoms (bare Si and bare Si)"], "about": "Plane-wave PAW DFT on slabs in the DFT code, with no zero-point terms. A learned potential proposed the structures, r²SCAN+rVV10 converged them, and any other method is a single point on those. This sort of step missed our check against measurements. Against 3 measured activation energies of hydrides' and HCl's sticking on Si(001) and Ge(001), with zero-point terms added and the lowest of our mechanisms for each, r²SCAN+rVV10 was off by 0.33 eV on average (98% of their mean size), and too low in each. On the same structures the error was 0.26 eV (77%) in HSE06-D3(BJ), 0.21 eV (62%) in rev-vdW-DF2, 0.19 eV (57%) in RPBE. An apparent activation energy of sticking is only a rough measure of the saddle's energy from the gas. RPBE has no dispersion term, so can put a state that dispersion binds, as it does a large adsorbed molecule, far too high. The methods' agreement is therefore also counted without it."}, {"for": ["(001)-2×1, at the two atoms of one dimer (bare Si and bare Si)", "(110), at two bonded surface atoms (bare Si and bare Si)"], "about": "Plane-wave PAW DFT on slabs in the DFT code, with no zero-point terms. A learned potential proposed the structures, r²SCAN+rVV10 converged them, and any other method is a single point on those. This sort of step missed our check against measurements. Against 3 measured activation energies of hydrides' and HCl's sticking on Si(001) and Ge(001), with zero-point terms added and the lowest of our mechanisms for each, r²SCAN+rVV10 was off by 0.33 eV on average (98% of their mean size), and too low in each. On the same structures the error was 0.26 eV (77%) in HSE06-D3(BJ), 0.21 eV (62%) in rev-vdW-DF2, 0.19 eV (57%) in RPBE. An apparent activation energy of sticking is only a rough measure of the saddle's energy from the gas. RPBE has no dispersion term, so can put a state that dispersion binds, as it does a large adsorbed molecule, far too high. The methods' agreement is therefore also counted without it. A value “on a cluster” is a hybrid's on the slab, corrected to the named method on a cluster that is cut from it, and so isn't independent of that hybrid's."}], "members": [{"member": "(001)-2×1 with rebonded SB steps, at two neighbouring rebonded atoms at a step's foot (bare Si and bare Si)", "r²SCAN+rVV10": -2.86, "HSE06-D3(BJ)": -3.04, "rev-vdW-DF2": -2.83, "RPBE": -2.38, "ωB97M-V": -3.21}, {"member": "(001)-2×1 with unrebonded SB steps, at two neighbouring atoms of a step's edge (bare Si and bare Si)", "note": "Its own record lists a doubt.", "r²SCAN+rVV10": -2.71, "HSE06-D3(BJ)": -2.94, "rev-vdW-DF2": -2.68, "RPBE": -2.01}, {"member": "(001)-2×1, at the two atoms of one dimer (bare Si and bare Si)", "r²SCAN+rVV10": -2.78, "CCSD(T) on a cluster": -2.83, "HSE06-D3(BJ)": -2.91, "rev-vdW-DF2": -2.54, "RPBE": -2.13, "ωB97M-V on a cluster": -2.87}, {"member": "(110), at two bonded surface atoms (bare Si and bare Si)", "r²SCAN+rVV10": -2.78, "CCSD(T) on a cluster": -2.88, "HSE06-D3(BJ)": -2.93, "rev-vdW-DF2": -2.53, "RPBE": -2.01, "ωB97M-V on a cluster": -2.86}, {"member": "(111), at two neighbouring top atoms (bare Si and bare Si)", "r²SCAN+rVV10": -2.9, "HSE06-D3(BJ)": -3.09, "rev-vdW-DF2": -2.88, "RPBE": -2.36}], "agreement": {"margin": 0.03, "all methods but RPBE and CCSD(T) on a cluster and ωB97M-V on a cluster": {"on_each_member's_sign": {"agree": 5, "disagree": 0}, "on_each_pair's_order": {"agree": 7, "disagree": 2, "too_close_to_tell": 1}}, "all methods": {"on_each_member's_sign": {"agree": 5, "disagree": 0}, "on_each_pair's_order": {"agree": 6, "disagree": 3, "too_close_to_tell": 1}}, "HSE06-D3(BJ) against r²SCAN+rVV10": {"on_each_member's_sign": {"agree": 5, "disagree": 0}, "on_each_pair's_order": {"agree": 7, "disagree": 0, "too_close_to_tell": 3}, "mean_difference": -0.176, "mean_absolute_difference_as_percent_of_the_mean_size": 6.3, "mean_absolute_difference_in_changes_between_members_as_percent_of_their_mean_size": 52.2}, "rev-vdW-DF2 against r²SCAN+rVV10": {"on_each_member's_sign": {"agree": 5, "disagree": 0}, "on_each_pair's_order": {"agree": 7, "disagree": 2, "too_close_to_tell": 1}, "mean_difference": 0.114, "mean_absolute_difference_as_percent_of_the_mean_size": 4.1, "mean_absolute_difference_in_changes_between_members_as_percent_of_their_mean_size": 145.7}, "RPBE against r²SCAN+rVV10": {"on_each_member's_sign": {"agree": 5, "disagree": 0}, "on_each_pair's_order": {"agree": 7, "disagree": 0, "too_close_to_tell": 3}, "mean_difference": 0.628, "mean_absolute_difference_as_percent_of_the_mean_size": 22.4, "mean_absolute_difference_in_changes_between_members_as_percent_of_their_mean_size": 160.9}, "CCSD(T) on a cluster against r²SCAN+rVV10": {"on_each_member's_sign": {"agree": 2, "disagree": 0}, "on_each_pair's_order": {"agree": 0, "disagree": 0, "too_close_to_tell": 1}, "mean_difference": -0.075, "mean_absolute_difference_as_percent_of_the_mean_size": 2.7, "mean_absolute_difference_in_changes_between_members_as_percent_of_their_mean_size": null}, "ωB97M-V on a cluster against r²SCAN+rVV10": {"on_each_member's_sign": {"agree": 2, "disagree": 0}, "on_each_pair's_order": {"agree": 0, "disagree": 0, "too_close_to_tell": 1}, "mean_difference": -0.085, "mean_absolute_difference_as_percent_of_the_mean_size": 3.1, "mean_absolute_difference_in_changes_between_members_as_percent_of_their_mean_size": null}}}, {"quantity": "the adsorption energy, in eV", "methods_and_checks": [{"for": ["(001)-2×1 with unrebonded SB steps, at two neighbouring atoms of a step's edge (bare Si and bare Si)", "(111), at two neighbouring top atoms (bare Si and bare Si)"], "about": "Plane-wave PAW DFT on slabs in the DFT code, with no zero-point terms. A learned potential proposed the structures, r²SCAN+rVV10 converged them, and any other method is a single point on those. This sort of step missed our check against measurements. Against 3 measured activation energies of hydrides' and HCl's sticking on Si(001) and Ge(001), with zero-point terms added and the lowest of our mechanisms for each, r²SCAN+rVV10 was off by 0.33 eV on average (98% of their mean size), and too low in each. On the same structures the error was 0.26 eV (77%) in HSE06-D3(BJ), 0.21 eV (62%) in rev-vdW-DF2, 0.19 eV (57%) in RPBE. An apparent activation energy of sticking is only a rough measure of the saddle's energy from the gas. RPBE has no dispersion term, so can put a state that dispersion binds, as it does a large adsorbed molecule, far too high. The methods' agreement is therefore also counted without it."}, {"for": ["(001)-2×1, at the two atoms of one dimer (bare Si and bare Si)", "(110), at two bonded surface atoms (bare Si and bare Si)"], "about": "Plane-wave PAW DFT on slabs in the DFT code, with no zero-point terms. A learned potential proposed the structures, r²SCAN+rVV10 converged them, and any other method is a single point on those. This sort of step missed our check against measurements. Against 3 measured activation energies of hydrides' and HCl's sticking on Si(001) and Ge(001), with zero-point terms added and the lowest of our mechanisms for each, r²SCAN+rVV10 was off by 0.33 eV on average (98% of their mean size), and too low in each. On the same structures the error was 0.26 eV (77%) in HSE06-D3(BJ), 0.21 eV (62%) in rev-vdW-DF2, 0.19 eV (57%) in RPBE. An apparent activation energy of sticking is only a rough measure of the saddle's energy from the gas. RPBE has no dispersion term, so can put a state that dispersion binds, as it does a large adsorbed molecule, far too high. The methods' agreement is therefore also counted without it. A value “on a cluster” is a hybrid's on the slab, corrected to the named method on a cluster that is cut from it, and so isn't independent of that hybrid's."}], "members": [{"member": "(001)-2×1 with unrebonded SB steps, at two neighbouring atoms of a step's edge (bare Si and bare Si)", "note": "Its own record lists a doubt.", "r²SCAN+rVV10": -0.7, "HSE06-D3(BJ)": -0.99, "rev-vdW-DF2": -0.76, "RPBE": -0.1}, {"member": "(001)-2×1, at the two atoms of one dimer (bare Si and bare Si)", "r²SCAN+rVV10": -0.76, "CCSD(T) on a cluster": -0.79, "HSE06-D3(BJ)": -1.0, "rev-vdW-DF2": -0.66, "RPBE": -0.26, "ωB97M-V on a cluster": -0.88}, {"member": "(110), at two bonded surface atoms (bare Si and bare Si)", "r²SCAN+rVV10": -0.53, "CCSD(T) on a cluster": -0.53, "HSE06-D3(BJ)": -0.68, "rev-vdW-DF2": -0.5, "RPBE": 0.01, "ωB97M-V on a cluster": -0.58}, {"member": "(111), at two neighbouring top atoms (bare Si and bare Si)", "r²SCAN+rVV10": -0.74, "HSE06-D3(BJ)": -1.01, "rev-vdW-DF2": -0.84, "RPBE": -0.33}], "agreement": {"margin": 0.03, "all methods but RPBE and CCSD(T) on a cluster and ωB97M-V on a cluster": {"on_each_member's_sign": {"agree": 4, "disagree": 0}, "on_each_pair's_order": {"agree": 3, "disagree": 1, "too_close_to_tell": 2}}, "all methods": {"on_each_member's_sign": {"agree": 3, "disagree": 0, "too_close_to_tell": 1}, "on_each_pair's_order": {"agree": 3, "disagree": 1, "too_close_to_tell": 2}}, "HSE06-D3(BJ) against r²SCAN+rVV10": {"on_each_member's_sign": {"agree": 4, "disagree": 0}, "on_each_pair's_order": {"agree": 3, "disagree": 0, "too_close_to_tell": 3}, "mean_difference": -0.238, "mean_absolute_difference_as_percent_of_the_mean_size": 34.8, "mean_absolute_difference_in_changes_between_members_as_percent_of_their_mean_size": 61.6}, "rev-vdW-DF2 against r²SCAN+rVV10": {"on_each_member's_sign": {"agree": 4, "disagree": 0}, "on_each_pair's_order": {"agree": 4, "disagree": 1, "too_close_to_tell": 1}, "mean_difference": -0.0075, "mean_absolute_difference_as_percent_of_the_mean_size": 10.6, "mean_absolute_difference_in_changes_between_members_as_percent_of_their_mean_size": 94.5}, "RPBE against r²SCAN+rVV10": {"on_each_member's_sign": {"agree": 3, "disagree": 0, "too_close_to_tell": 1}, "on_each_pair's_order": {"agree": 5, "disagree": 0, "too_close_to_tell": 1}, "mean_difference": 0.512, "mean_absolute_difference_as_percent_of_the_mean_size": 75.1, "mean_absolute_difference_in_changes_between_members_as_percent_of_their_mean_size": 83.6}, "CCSD(T) on a cluster against r²SCAN+rVV10": {"on_each_member's_sign": {"agree": 2, "disagree": 0}, "on_each_pair's_order": {"agree": 1, "disagree": 0}, "mean_difference": -0.015, "mean_absolute_difference_as_percent_of_the_mean_size": 2.3, "mean_absolute_difference_in_changes_between_members_as_percent_of_their_mean_size": 13.0}, "ωB97M-V on a cluster against r²SCAN+rVV10": {"on_each_member's_sign": {"agree": 2, "disagree": 0}, "on_each_pair's_order": {"agree": 1, "disagree": 0}, "mean_difference": -0.085, "mean_absolute_difference_as_percent_of_the_mean_size": 13.2, "mean_absolute_difference_in_changes_between_members_as_percent_of_their_mean_size": 30.4}}}]}